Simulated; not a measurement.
{"formula": "C26H31N3O6", "space_group": "P1", "property": "Bader charges", "method": {"name": "r²SCAN+rVV10, with Bader's analysis of the density", "program": "our DFT code", "known_error": "In our tests on over 100 crystals, our DFT code's and VASP's mean charges of an element differed by 0.01 e in the median, and by about 0.3 e at most, in perchlorates, where our DFT code's match a calculation with all the electrons."}, "notes": ["Sites are numbered by element in the order of the structure's list, and are given only where an element's atoms differ by 0.05 e or more.", "A Bader charge is not an oxidation state: in a salt it's usually smaller, and in an alloy it also counts how the atoms share the space.", "Our own script averages the atoms' charges, and gives any maximum of the density on a bond between two like atoms of a non-metal or metalloid to those atoms.", "The remaining notes are on the crystal's structure and ground state.", "In a crystal of molecules, the gap in r²SCAN+rVV10 was typically 35 to 45% narrower than by G₀W₀ in our tests."], "caution": "The crystal's structure or ground state is in some doubt; see the notes after the results.", "values": {"mean_charges_e": {"C": 0.32, "H": 0.06, "O": -1.21, "N": -0.96}, "charges_of_unlike_sites_e": {"C1": 1.47, "C2": -0.03, "C3": -0.04, "C4": -0.04, "C5": 2.17, "C6": -0.03, "C7": -0.04, "C8": -0.03, "C9": -0.02, "C10": -0.03, "C11": 0.45, "C12": -0.03, "C13": -0.01, "C14": -0.03, "C15": -0.01, "C16": -0.02, "C17": -0.02, "C18": 1.08, "C19": -0.01, "C20": 0.34, "C21": 0.43, "C22": -0.02, "C23": 2.14, "C24": 0.66, "C25": 0.0, "C26": -0.06, "H1": 0.09, "H2": 0.06, "H3": 0.02, "H4": 0.05, "H5": 0.06, "H6": 0.47, "H7": 0.03, "H8": 0.04, "H9": 0.06, "H10": 0.08, "H11": 0.03, "H12": 0.08, "H13": 0.09, "H14": 0.03, "H15": 0.01, "H16": 0.03, "H17": 0.08, "H18": 0.05, "H19": 0.03, "H20": 0.04, "H21": 0.01, "H22": 0.02, "H23": 0.02, "H24": 0.03, "H25": 0.04, "H26": 0.12, "H27": 0.04, "H28": 0.03, "H29": 0.09, "H30": 0.02, "H31": 0.02, "O1": -1.26, "O2": -1.23, "O3": -1.15, "O4": -1.19, "O5": -1.24, "O6": -1.15, "N1": -0.83, "N2": -1.26, "N3": -0.78}, "mean_basin_volumes_Å3": {"C": 9.1, "H": 6.5, "O": 16.6, "N": 10.3}}, "structure": {"cell": {"a": 8.76, "b": 9.146, "c": 9.341, "alpha": 109.93, "beta": 109.77, "gamma": 106.42}, "sites": [["C", "1a", 0, 0, 0], ["C", "1a", -0.0091, 0.1745, 0.5763], ["C", "1a", 0.0181, 0.1161, 0.6983], ["C", "1a", 0.1011, 0.1815, 0.4985], ["C", "1a", 0.1524, 0.5284, 0.959], ["C", "1a", 0.1601, 0.0717, 0.7453], ["C", "1a", 0.24, 0.1333, 0.5432], ["C", "1a", 0.2714, 0.081, 0.6692], ["C", "1a", 0.3411, 0.8982, 0.0251], ["C", "1a", 0.4082, 0.6753, 0.8468], ["C", "1a", 0.4204, 0.7704, 0.0218], ["C", "1a", 0.401, 0.5356, 0.4332], ["C", "1a", 0.4421, 0.7032, 0.4582], ["C", "1a", 0.5324, 0.5034, 0.5348], ["C", "1a", 0.6133, 0.8645, 0.1704], ["C", "1a", 0.6216, 0.4305, 0.1186], ["C", "1a", 0.6119, 0.8365, 0.5911], ["C", "1a", 0.6922, 0.0195, 0.639], ["C", "1a", 0.7018, 0.6359, 0.6696], ["C", "1a", 0.7368, 0.8054, 0.7021], ["C", "1a", 0.8134, 0.4693, 0.237], ["C", "1a", 0.8184, 0.3684, 0.3364], ["C", "1a", 0.8389, 0.2736, 1.0011], ["C", "1a", 0.8949, 0.0999, 0.7809], ["C", "1a", 0.9305, 0.6628, 0.3615], ["C", "1a", 0.9519, 0.8633, 0.0528], ["H", "1a", 0.0045, 0.771, 0.0113], ["H", "1a", 0.016, 0.9295, 0.1939], ["H", "1a", 0.0691, 0.6892, 0.4421], ["H", "1a", 0.0775, 0.2228, 0.4005], ["H", "1a", 0.1849, 0.0304, 0.8427], ["H", "1a", 0.2169, 0.3836, 0.0802], ["H", "1a", 0.2051, 0.8351, 0.9155], ["H", "1a", 0.2677, 0.605, 0.7429], ["H", "1a", 0.3234, 0.1347, 0.48], ["H", "1a", 0.2698, 0.4278, 0.3333], ["H", "1a", 0.3373, 0.9558, 0.1464], ["H", "1a", 0.3824, 0.0476, 0.7083], ["H", "1a", 0.3468, 0.7314, 0.376], ["H", "1a", 0.429, 1.0029, 0.0165], ["H", "1a", 0.4639, 0.5824, 0.8454], ["H", "1a", 0.4855, 0.77, 0.8206], ["H", "1a", 0.5026, 0.3707, 0.5082], ["H", "1a", 0.5313, 0.2916, 0.0422], ["H", "1a", 0.569, 0.4937, 0.1985], ["H", "1a", 0.616, 0.9332, 0.293], ["H", "1a", 0.622, 0.483, 0.0297], ["H", "1a", 0.6693, 0.7737, 0.1792], ["H", "1a", 0.6984, 0.9594, 0.15], ["H", "1a", 0.7465, 0.2285, 0.2492], ["H", "1a", 0.754, 0.4014, 0.4161], ["H", "1a", 0.8005, 0.6047, 0.7429], ["H", "1a", 0.8059, 0.7895, -0.0033], ["H", "1a", 0.8751, 0.7081, 0.4467], ["H", "1a", 0.884, 0.2136, 0.5426], ["H", "1a", 0.9349, 0.7368, 0.2916], ["H", "1a", 0.9588, 0.4052, 0.4235], ["O", "1a", 0.0399, 0.54, 0.8498], ["O", "1a", 0.1314, 0.1439, 0.1028], ["O", "1a", 0.3289, 0.6404, 0.0628], ["O", "1a", 0.6269, 0.0991, 0.579], ["O", "1a", 0.7003, 0.1456, 0.9484], ["O", "1a", 0.9086, 0.4306, 0.1343], ["N", "1a", 0.1168, 0.3971, 1.0001], ["N", "1a", 0.8914, 0.9618, 0.8335], ["N", "1a", 0.9448, 0.267, 0.9194]], "relaxed_in": "r²SCAN+rVV10", "starting_structure": "a measured one from the Crystallography Open Database"}, "ground_state": {"method": "r²SCAN+rVV10", "program": "our DFT code", "energy_above_hull_meV_per_atom": 176, "magnetic_order": "none"}, "notes_on_the_results": {"notes": ["The basins leave out 4% of the cell, where the density is under 0.001 electrons per bohr³.", "The remaining notes are on the crystal's structure and ground state.", "The crystal's relaxation moved far from the starting structure.", "Its volume ends 6% smaller than in the measured structure from which it began. The calculation leaves out thermal and zero-point expansion."]}, "run_times": {"this_property": ["Our DFT code, r²SCAN+rVV10 single point with Bader charges (66 atoms, 80 k-points): 64 s on 16 vCPUs (AMD EPYC)."]}}